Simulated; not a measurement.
{"material": "Pd(001) on YTaO₄(010) (M′-fergusonite structure)", "family": "metal films on oxides and halides", "design": {"metal": "Pd(001)", "substrate": "YTaO4(010)"}, "interface": "Pd(001) on YTaO₄(010) (M′-fergusonite structure)", "metal_structure": "fcc", "model": "A clean film on a clean face, at 0 K. It is strained to a common cell with at least six of its atoms to a layer, and never to a smaller one or a multiple of that, even where the two lattices match, so it usually meets the face at many different sites. The work of adhesion is the work to part them, or twice the metal's surface energy if that is less. The contact angle follows from it by the Young–Dupré equation.", "method": "r²SCAN+rVV10 with PAW at 450 eV, in the DFT code. The learned potential PET-MAD searched for the face's reconstruction and the film's placing, and DFT relaxed the lowest that it found, with the ceramic's lower half held and the film's outer layers rigid. There is no dipole correction. Each material's crystal and surface energy, and an insulator's band edges, were calculated once beforehand, and aren't among this design's timed runs.", "check_against_measurements": {"summary": "The work of adhesion was compared with published wetting, mostly read at second hand (Harding 1970, Ogino 1973, Li 1992, Gladkikh 2015, and others). Nearly all is of liquid drops, whose works were divided by 0.78, the median ratio of the liquids' measured tensions to the calculated surface energies. On 46 pairs, changes were 0.73 J/m² off, against 0.84 for predicting none, but changes of substrate alone were no better than predicting none, and Fe, Co and Ni on silica came out about 1 J/m² too low. So the least change is supported only for a change of metal. A single contact angle, fitted to all pairs, does better, at 0.60. Pairs that reacted in the laboratory were left out, though some are allowed here, such as Ti on MgO. The angle was not scored, and the height and the barrier are unchecked. Three pairs that were found later, on Y₂O₃ and BaTiO₃, were missed by 0.4 to 0.6 J/m², and leave those figures nearly as they are. Only 16 of the listed crystals were compared, so the rest are unchecked, as are films of Sb, Bi and compounds.", "properties": {"work of adhesion": {"bar": "missed, with an error in a change of 0.73 J/m² where at most 0.45 was allowed, and 73% of signs right where 80% were needed", "least_change_taken_as_resolved": "0.8 J/m²"}}, "failed": {"a work of adhesion's change between two substrates": "an error in a change of 0.68 J/m², against a bar of 0.45 and 0.60 for predicting no change"}}, "warnings": ["There is no Hubbard U, and no spin unless the metal is a magnet, so electrons that pass to the oxide's cations are poorly described."], "work_of_adhesion_J_per_m2": 0.92, "work_to_part_J_per_m2": 0.92, "work_to_part_before_sides_relax_J_per_m2": 1.04, "work_to_part_by_PET_MAD_J_per_m2": 0.54, "contact_angle_degrees": 124, "metal_surface_energy_J_per_m2": 2.1, "ceramic_surface_energy_mean_of_both_faces_J_per_m2": 1.03, "first_layer_above_highest_ceramic_atom_angstrom": 1.98, "first_layer_to_nearest_ceramic_atom": {"Pd–O": {"least_angstrom": 2.14, "mean_angstrom": 2.53}, "Pd–Y": {"least_angstrom": 2.89, "mean_angstrom": 3.49}, "Pd–Ta": {"least_angstrom": 3.37, "mean_angstrom": 3.85}}, "in_the_top_angstrom_of_a_cell_of_the_bare_face": "2 O and 1 Y", "area_angstrom2": 107.3, "film_principal_strains": [0.0286, -0.0158], "angle_as_laid_between_film_shortest_in_plane_bond_and_face_shortest_repeat_degrees": 32.5, "k_mesh": [3, 3, 1], "electron_barrier_with_HSE06_edges_eV": 1.69, "ceramic_HSE06_gap_on_its_mesh_eV": 5.75, "barrier_range_over_the_middle_atoms_eV": 0.21, "barrier_definition": "The bulk's HSE06 conduction edge, lined up on the electrostatic potential at the slab's middle atoms, less the slab's r²SCAN+rVV10 Fermi level. The range is the span of those atoms' line-ups. That span is between single sites of a thin, relaxed slab, and isn't the mean's error. In 173 test designs the innermost atoms alone moved the mean by at most about 0.25 eV.", "bulk_HSE06_and_r2SCAN_edges_seconds_on_16_CPUs": 59, "crystals": ["YTaO₄ is indexed in P2/c, with a = 5.103 Å, b = 5.430 Å, c = 5.291 Å, β = 96.4°, as DFT relaxed it. It started from the Crystallography Open Database's entry 1535553, which PET-MAD relaxed first."], "structure_relaxed_by_PET_MAD": {"cell_angstrom": [[1.143, -10.141, 0.0], [10.011, 5.071, 0.0], [0.0, 0.0, 28.926]], "elements": ["O", "O", "O", "O", "O", "O", "O", "O", "Y", "Y", "Y", "Y", "Ta", "Ta", "Ta", "Ta", "O", "O", "O", "O", "O", "O", "O", "O", "O", "O", "O", "O", "O", "O", "O", "O", "Ta", "Ta", "Ta", "Ta", "Y", "Y", "Y", "Y", "O", "O", "O", "O", "O", "O", "O", "O", "O", "O", "O", "O", "O", "O", "O", "O", "Y", "Y", "Y", "Y", "Ta", "Ta", "Ta", "Ta", "O", "O", "O", "O", "O", "O", "O", "O", "O", "O", "O", "O", "O", "O", "O", "O", "Ta", "Ta", "Ta", "Ta", "Y", "Y", "Y", "Y", "O", "O", "O", "O", "O", "O", "O", "O", "Pd", "Pd", "Pd", "Pd", "Pd", "Pd", "Pd", "Pd", "Pd", "Pd", "Pd", "Pd", "Pd", "Pd", "Pd", "Pd", "Pd", "Pd", "Pd", "Pd", "Pd", "Pd", "Pd", "Pd", "Pd", "Pd", "Pd", "Pd", "Pd", "Pd", "Pd", "Pd", "Pd", "Pd", "Pd", "Pd", "Pd", "Pd", "Pd", "Pd", "Pd", "Pd", "Pd", "Pd", "Pd", "Pd", "Pd", "Pd", "Pd", "Pd", "Pd", "Pd", "Pd", "Pd", "Pd", "Pd"], "positions_angstrom": [[3.285, -3.627, 5.5], [8.005, 1.443, 5.5], [3.857, -8.698, 5.5], [8.576, -3.627, 5.5], [5.223, -1.444, 5.5], [9.943, 3.627, 5.5], [5.795, -6.514, 5.5], [10.514, -1.444, 5.5], [1.894, -5.071, 6.436], [6.614, -0.0, 6.436], [1.323, -0.0, 6.436], [7.186, -5.071, 6.436], [4.254, -2.536, 6.614], [8.974, 2.535, 6.614], [4.826, -7.606, 6.614], [9.545, -2.536, 6.614], [5.646, -3.753, 7.355], [10.366, 1.318, 7.355], [5.075, 1.318, 7.355], [10.937, -3.753, 7.355], [2.862, -1.318, 7.354], [7.582, 3.753, 7.354], [3.434, -6.388, 7.354], [8.153, -1.318, 7.354], [0.199, -1.368, 8.155], [6.062, -6.439, 8.155], [0.771, -6.439, 8.155], [5.49, -1.368, 8.155], [3.018, -3.702, 8.156], [7.738, 1.368, 8.156], [3.59, -8.773, 8.156], [8.309, -3.702, 8.156], [1.609, -2.535, 8.85], [6.328, 2.535, 8.85], [2.18, -7.606, 8.85], [6.9, -2.535, 8.85], [4.54, -5.071, 9.198], [9.26, -0.0, 9.198], [3.968, -0.0, 9.198], [9.831, -5.071, 9.198], [2.271, -1.277, 10.042], [8.134, -6.348, 10.042], [2.843, -6.348, 10.042], [7.562, -1.277, 10.042], [0.946, -3.794, 10.042], [5.666, 1.277, 10.042], [1.518, -8.864, 10.042], [6.237, -3.794, 10.042], [3.593, -3.806, 11.001], [8.302, 1.27, 10.972], [3.012, 1.274, 11.025], [8.88, -3.806, 11.001], [4.92, -1.272, 10.996], [9.638, 3.803, 10.976], [5.488, -6.338, 11.028], [10.219, -1.275, 10.994], [1.906, -5.083, 11.777], [6.61, 0.005, 11.774], [1.318, -0.007, 11.777], [7.184, -5.064, 11.783], [4.26, -2.538, 12.171], [8.971, 2.534, 12.142], [4.822, -7.605, 12.196], [9.549, -2.535, 12.164], [5.691, -3.681, 12.891], [10.406, 1.38, 12.842], [5.115, 1.398, 12.898], [10.976, -3.692, 12.887], [2.824, -1.392, 12.877], [7.544, 3.692, 12.864], [3.395, -6.465, 12.925], [8.116, -1.388, 12.862], [0.209, -1.31, 13.629], [6.075, -6.367, 13.731], [0.766, -6.401, 13.667], [5.49, -1.302, 13.669], [3.02, -3.774, 13.677], [7.736, 1.31, 13.624], [3.592, -8.829, 13.729], [8.3, -3.76, 13.683], [1.607, -2.543, 14.297], [6.351, 2.543, 14.331], [2.165, -7.622, 14.368], [6.89, -2.533, 14.335], [4.524, -5.076, 14.74], [9.249, -0.003, 14.614], [3.981, -0.001, 14.711], [9.845, -5.075, 14.636], [2.503, -1.464, 15.516], [7.37, 3.545, 15.525], [2.981, -6.473, 15.583], [7.803, -1.412, 15.507], [0.651, -3.614, 15.479], [5.497, 1.415, 15.537], [1.267, -8.738, 15.565], [5.967, -3.576, 15.56], [11.876, -0.922, 17.545], [13.708, -3.147, 17.609], [15.713, -1.306, 17.626], [17.784, 0.504, 17.615], [19.839, 2.3, 17.564], [13.396, -7.12, 17.61], [15.392, -5.304, 17.663], [17.471, -3.55, 17.594], [19.527, -1.636, 17.505], [11.606, -4.925, 17.532], [13.949, 0.824, 17.637], [17.087, -7.485, 17.61], [19.242, -5.697, 17.52], [11.216, -8.893, 17.524], [10.003, -0.766, 19.501], [11.728, -2.939, 19.531], [13.783, -1.138, 19.554], [15.875, 0.658, 19.564], [17.957, 2.478, 19.533], [11.373, -6.902, 19.48], [13.461, -5.112, 19.556], [15.563, -3.314, 19.567], [17.646, -1.526, 19.542], [19.685, 0.314, 19.536], [13.155, -9.074, 19.535], [15.245, -7.303, 19.583], [17.334, -5.525, 19.545], [19.385, -3.715, 19.487], [11.888, -0.96, 21.48], [13.645, -3.134, 21.48], [15.709, -1.323, 21.48], [17.772, 0.488, 21.48], [19.836, 2.299, 21.48], [13.338, -7.118, 21.48], [15.402, -5.307, 21.48], [17.465, -3.496, 21.48], [19.529, -1.685, 21.48], [11.582, -4.944, 21.48], [13.952, 0.85, 21.48], [17.159, -7.48, 21.48], [19.222, -5.669, 21.48], [11.275, -8.928, 21.48], [9.978, -0.779, 23.426], [11.735, -2.952, 23.426], [13.799, -1.142, 23.426], [15.862, 0.669, 23.426], [17.926, 2.48, 23.426], [11.428, -6.936, 23.426], [13.492, -5.126, 23.426], [15.555, -3.315, 23.426], [17.619, -1.504, 23.426], [19.682, 0.307, 23.426], [13.185, -9.11, 23.426], [15.248, -7.299, 23.426], [17.312, -5.488, 23.426], [19.376, -3.677, 23.426]]}, "structure_relaxed_by_DFT": {"cell_angstrom": [[1.143, -10.141, 0.0], [10.011, 5.071, 0.0], [0.0, 0.0, 28.926]], "elements": ["O", "O", "O", "O", "O", "O", "O", "O", "Y", "Y", "Y", "Y", "Ta", "Ta", "Ta", "Ta", "O", "O", "O", "O", "O", "O", "O", "O", "O", "O", "O", "O", "O", "O", "O", "O", "Ta", "Ta", "Ta", "Ta", "Y", "Y", "Y", "Y", "O", "O", "O", "O", "O", "O", "O", "O", "O", "O", "O", "O", "O", "O", "O", "O", "Y", "Y", "Y", "Y", "Ta", "Ta", "Ta", "Ta", "O", "O", "O", "O", "O", "O", "O", "O", "O", "O", "O", "O", "O", "O", "O", "O", "Ta", "Ta", "Ta", "Ta", "Y", "Y", "Y", "Y", "O", "O", "O", "O", "O", "O", "O", "O", "Pd", "Pd", "Pd", "Pd", "Pd", "Pd", "Pd", "Pd", "Pd", "Pd", "Pd", "Pd", "Pd", "Pd", "Pd", "Pd", "Pd", "Pd", "Pd", "Pd", "Pd", "Pd", "Pd", "Pd", "Pd", "Pd", "Pd", "Pd", "Pd", "Pd", "Pd", "Pd", "Pd", "Pd", "Pd", "Pd", "Pd", "Pd", "Pd", "Pd", "Pd", "Pd", "Pd", "Pd", "Pd", "Pd", "Pd", "Pd", "Pd", "Pd", "Pd", "Pd", "Pd", "Pd", "Pd", "Pd"], "positions_angstrom": [[3.285, -3.627, 5.5], [8.005, 1.443, 5.5], [3.857, -8.698, 5.5], [8.576, -3.627, 5.5], [5.223, -1.444, 5.5], [9.943, 3.627, 5.5], [5.795, -6.514, 5.5], [10.514, -1.444, 5.5], [1.894, -5.071, 6.436], [6.614, -0.0, 6.436], [1.323, -0.0, 6.436], [7.186, -5.071, 6.436], [4.254, -2.536, 6.614], [8.974, 2.535, 6.614], [4.826, -7.606, 6.614], [9.545, -2.536, 6.614], [5.646, -3.753, 7.355], [10.366, 1.318, 7.355], [5.075, 1.318, 7.355], [10.937, -3.753, 7.355], [2.862, -1.318, 7.354], [7.582, 3.753, 7.354], [3.434, -6.388, 7.354], [8.153, -1.318, 7.354], [0.199, -1.368, 8.155], [6.062, -6.439, 8.155], [0.771, -6.439, 8.155], [5.49, -1.368, 8.155], [3.018, -3.702, 8.156], [7.738, 1.368, 8.156], [3.59, -8.773, 8.156], [8.309, -3.702, 8.156], [1.609, -2.535, 8.85], [6.328, 2.535, 8.85], [2.18, -7.606, 8.85], [6.9, -2.535, 8.85], [4.54, -5.071, 9.198], [9.26, -0.0, 9.198], [3.968, -0.0, 9.198], [9.831, -5.071, 9.198], [2.271, -1.277, 10.042], [8.134, -6.348, 10.042], [2.843, -6.348, 10.042], [7.562, -1.277, 10.042], [0.946, -3.794, 10.042], [5.666, 1.277, 10.042], [1.518, -8.864, 10.042], [6.237, -3.794, 10.042], [3.595, -3.805, 10.989], [8.305, 1.275, 10.955], [3.015, 1.279, 10.999], [8.88, -3.801, 10.968], [4.923, -1.272, 10.984], [9.645, 3.802, 10.955], [5.49, -6.335, 10.998], [10.225, -1.275, 10.968], [1.912, -5.086, 11.793], [6.611, 0.011, 11.786], [1.326, -0.007, 11.789], [7.183, -5.059, 11.793], [4.264, -2.539, 12.177], [8.977, 2.538, 12.142], [4.826, -7.599, 12.19], [9.553, -2.538, 12.155], [5.721, -3.663, 12.856], [10.424, 1.379, 12.813], [5.137, 1.41, 12.854], [10.99, -3.697, 12.847], [2.806, -1.404, 12.836], [7.54, 3.7, 12.826], [3.383, -6.468, 12.886], [8.113, -1.377, 12.821], [0.181, -1.328, 13.61], [6.054, -6.371, 13.693], [0.754, -6.41, 13.634], [5.468, -1.31, 13.664], [3.062, -3.757, 13.677], [7.767, 1.333, 13.604], [3.616, -8.823, 13.69], [8.341, -3.735, 13.636], [1.614, -2.544, 14.281], [6.356, 2.56, 14.301], [2.173, -7.625, 14.334], [6.91, -2.518, 14.303], [4.544, -5.077, 14.805], [9.266, 0.005, 14.605], [3.984, 0.012, 14.736], [9.846, -5.066, 14.642], [2.439, -1.394, 15.465], [7.327, 3.603, 15.492], [2.976, -6.486, 15.547], [7.813, -1.386, 15.463], [0.688, -3.644, 15.451], [5.527, 1.408, 15.479], [1.269, -8.734, 15.52], [6.094, -3.64, 15.519], [11.861, -0.916, 17.5], [13.708, -3.164, 17.532], [15.674, -1.297, 17.548], [17.764, 0.481, 17.525], [19.814, 2.3, 17.514], [13.409, -7.129, 17.552], [15.387, -5.31, 17.601], [17.436, -3.545, 17.545], [19.536, -1.67, 17.458], [11.592, -4.938, 17.485], [13.937, 0.825, 17.577], [17.044, -7.487, 17.529], [19.209, -5.686, 17.483], [11.21, -8.915, 17.491], [9.973, -0.774, 19.443], [11.72, -2.949, 19.448], [13.773, -1.15, 19.472], [15.863, 0.662, 19.481], [17.925, 2.472, 19.446], [11.383, -6.914, 19.42], [13.456, -5.124, 19.483], [15.548, -3.315, 19.491], [17.627, -1.519, 19.458], [19.672, 0.304, 19.45], [13.142, -9.092, 19.468], [15.237, -7.307, 19.514], [17.323, -5.519, 19.479], [19.37, -3.704, 19.433], [11.876, -0.965, 21.378], [13.633, -3.138, 21.378], [15.697, -1.327, 21.378], [17.76, 0.484, 21.378], [19.824, 2.295, 21.378], [13.326, -7.122, 21.378], [15.39, -5.311, 21.378], [17.453, -3.5, 21.378], [19.517, -1.689, 21.378], [11.57, -4.949, 21.378], [13.94, 0.846, 21.378], [17.147, -7.484, 21.378], [19.21, -5.673, 21.378], [11.263, -8.933, 21.378], [9.966, -0.784, 23.324], [11.723, -2.957, 23.324], [13.787, -1.146, 23.324], [15.85, 0.665, 23.324], [17.914, 2.476, 23.324], [11.416, -6.941, 23.324], [13.48, -5.13, 23.324], [15.543, -3.319, 23.324], [17.607, -1.508, 23.324], [19.67, 0.303, 23.324], [13.173, -9.114, 23.324], [15.236, -7.303, 23.324], [17.3, -5.492, 23.324], [19.364, -3.681, 23.324]]}, "run_times": ["search of a film's placings with PET-MAD (152 atoms): 119 s on 16 vCPUs (AMD EPYC).", "r²SCAN+rVV10 relaxation of a slab, 5 runs (56 to 152 atoms): 72 to 540 s each on 16 vCPUs (AMD EPYC).", "r²SCAN+rVV10 levels of a slab (152 atoms): 133 s on 16 vCPUs (AMD EPYC)."]}